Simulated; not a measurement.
{"formula": "Y4RuIr2", "space_group": "R-3m", "property": "Mössbauer parameters", "of": {"nucleus": "193Ir"}, "method": {"name": "r²SCAN", "program": "dft", "known_error": "These runs use's own PAW data, which differ from the ground state's."}, "notes": ["Spin–orbit coupling is left out, which can move the gradients at and beside Ir. In our tests it moved some heavy elements' by next to nothing, and Bi's in Bi₂Se₃ by over half."], "structure": {"cell": {"a": 4.803, "c": 23.44}, "sites": [["Y", "6c", 0, 0, 0.125], ["Y", "6c", 0, 0, 0.3758], ["Ru", "3a", 0, 0, 0], ["Ir", "6c", 0, 0, 0.2504]], "relaxed_in": "r²SCAN", "starting_structure": "a calculated one from the Alexandria database"}, "values": {"sites": {"Ir": {"isomer_shift_mm_per_s": 2.25, "quadrupole_splitting_mm_per_s": -0.34, "Vzz_1e21_V_per_m2": -2.23, "asymmetry": 0, "Vzz_axis": "along c (towards a neighbouring Y)"}}}, "ground_state": {"method": "r²SCAN", "program": "dft", "energy_above_hull_meV_per_atom": 19, "magnetic_order": "none"}, "notes_on_the_results": {"notes": ["The parameters are for atoms at rest. Velocities are for the γ ray of 73 keV. The splitting has the sign of eQVzz, for the ground level's tabulated quadrupole moment Q of +751 mb (Stone, IAEA, INDC(NDS)-0833, 2021).", "By Löwdin's projections in the DFT code, Ir's d orbitals hold 8.18 electrons, and dxy + dx²−y² − (dxz + dyz)/2 − dz² is 0.00, with z along the axis of Vzz. These counts move charge from anions to cations, so they compare only between sites with like neighbours, and to about 0.03 electron. A positive imbalance makes Vzz more positive, but uneven p orbitals, which aren't counted, often outweigh it.", "The isomer shift is against Ir metal, from the density at the nucleus by a straight line that is fitted to the measured shifts of 7 sites. So few sites make the known error itself unsure, and five of them are complex ions, which we calculated in salts of our own choice."]}, "run_times": {"this_property": ["r²SCAN single point with electric field gradients (7 atoms, 2,916 k-points): 1.8 min on 4 vCPUs (Intel Xeon).", "r²SCAN single point with electric field gradients on a coarser k-mesh as a check (7 atoms, 1,323 k-points): 73 s on 4 vCPUs (Intel Xeon).", "r²SCAN single point (7 atoms, 700 k-points): 14 s on 4 vCPUs (AMD EPYC).", "Together these used 13 vCPU-minutes."]}}